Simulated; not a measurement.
{"formula": "Ba3Gd2O7", "space_group": "I4/mmm", "property": "magnetic ground state among collinear orders", "method": {"name": "r²SCAN", "program": "dft", "known_error": "On compounds whose moments are Gd's in our tests, it told rightly whether a magnet has a net moment or is an antiferromagnet in 74 of 88, and gave a net moment to 14 of the 68 antiferromagnets. Its competing phases and elements may have used one too. Put on one zero, their energies agreed within 0.13 meV per atom in nine of ten, but about one magnetic run in fifty ended in another state."}, "notes": ["The moments are spins alone, and a site's is that within a sphere whose radius is about 0.4 of its atom's shortest bond.", "A label such as O1 counts that element's sites, in the structure's order.", "The polarisation is averaged over about 0.1 eV.", "Without a U, r²SCAN can turn an insulating oxide or halide with moments into a metal.", "r²SCAN can give a metal moments that are too large, or that the real one lacks, and can choose the wrong order."], "caution": "Some of these results are doubtful; see the notes after them.", "structure": {"cell": {"a": 4.403, "c": 22.027}, "sites": [["Ba", "2a", 0, 0, 0], ["Ba", "4e", 0, 0, 0.1847], ["Gd", "4e", 0, 0, 0.4002], ["O", "2b", 0, 0, 0.5], ["O", "4e", 0, 0, 0.2999], ["O", "8g", 0, 0.5, 0.0982]], "relaxed_in": "r²SCAN", "starting_structure": "a calculated one from the Alexandria database"}, "values": {"magnetic_order": "ferromagnetic", "kind_of_order_is_decided_in_this_method": false, "net_moment_μB_per_formula_unit": 12.0, "magnetisation_T": 0.65, "site_moments_μB": {"Gd": 6.61, "O1": -0.34, "O2": -0.24, "O3": -0.2}, "spin_polarisation_at_fermi_level_percent": 100, "whole_band_gap_of_the_insulating_spin_eV": 4.7, "list_of_orders": [{"order": "parallel spins", "energy_meV_per_magnetic_atom": 0}, {"order": "spins opposed in none of the Gd–Gd pairs at 4.40 Å and all at 7.31 Å", "energy_meV_per_magnetic_atom": 1.6}, {"order": "spins opposed in 2/5 of the Gd–Gd pairs at 4.40 Å and half at 7.31 Å", "energy_meV_per_magnetic_atom": 59}, {"order": "spins opposed in 1/5 of the Gd–Gd pairs at 4.40 Å and all at 7.31 Å", "energy_meV_per_magnetic_atom": 90}, {"order": "spins opposed in all of the Gd–Gd pairs at 4.40 Å and half at 7.31 Å", "energy_meV_per_magnetic_atom": 268}]}, "ground_state": {"method": "r²SCAN", "program": "dft", "energy_above_hull_meV_per_atom": 100}, "notes_on_the_results": {"notes": ["By their coarse meshes of k-points, the list's energies can be several meV off.", "The magnetic order is undecided, since the lowest states are too close to rank with confidence. One of them has opposed spins and no net moment, and the values are for another. The pairs that O bridges at over 140° are Gd–O–Gd at 4.40 Å (178 to 180°).", "This is the lowest state found from eight collinear starts. The list's distances and energies, per Gd, are from rougher runs with fewer k-points, on the structure relaxed from parallel spins. With the full k-points, and relaxed only where that promised a gain, the best other state lies 1.6 meV per Gd higher. The list leaves out further states, from +92 up.", "It is a half-metal, with its gap in the minority spin."]}}